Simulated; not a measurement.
{"formula": "ScWN3", "space_group": "R3c", "property": "Seebeck coefficient against doping and temperature", "of": {"carriers": "electrons"}, "method": {"name": "Boltzmann equation at a constant relaxation time, on r²SCAN's bands with spin–orbit coupling", "program": "The DFT code and BoltzTraP2 26.3.1", "known_error": "In our only tests with gaps over 1 eV in r²SCAN, on three oxides and TiCoSb, whose gaps reach 2.2 eV, it fell short of all 14 measured coefficients, typically by a third."}, "notes": ["BoltzTraP2 interpolated the bands from 334 k-points that symmetry leaves distinct, and misses further points near the edges by about 3 meV.", "Each mass is that of one parabolic band with as many electrons and the same conductivity or Seebeck coefficient.", "The values without an axis are for grains of all orientations side by side.", "While one sign of carrier conducts, the coefficient depends on how the relaxation time changes with energy, and not on its length. The second set of values has scattering in proportion to the density of states, which in doped crystals missed measurements by more, nearly always falling short, and sometimes had the wrong sign.", "Doping only moves the Fermi level in the static crystal's bands, which is crude at 10²¹ per cm³. Phonon drag and polarons are left out, and whether the crystal can be so doped or so heated isn't calculated.", "The remaining notes are on the crystal's structure and ground state.", "The gap in r²SCAN is typically 20 to 30% too narrow, by our tests.", "With spin–orbit coupling a gap in r²SCAN is usually too narrow, so it needn't be nearer the real one than the gap without."], "caution": "Some of these results are doubtful; see the notes after them.", "structure": {"cell": {"a": 5.318, "c": 14.16}, "sites": [["Sc", "6a", 0, 0, 0], ["W", "6a", 0, 0, 0.2207], ["N", "18b", 0.0545, 0.3402, 0.2782]], "relaxed_in": "r²SCAN", "starting_structure": "a calculated one from the Alexandria database"}, "values": {"net_doping_per_cm3": [1e+18, 1e+19, 1e+20, 1e+21], "seebeck_coefficient_microvolt_per_K": {"300 K": [-544, -347, -163, -58], "600 K": [-645, -447, -256, -111], "900 K": [-715, -517, -323, -156]}, "seebeck_coefficient_with_scattering_by_density_of_states_microvolt_per_K": {"300 K": [-488, -293, -116, -1], "600 K": [-575, -377, -185, -35], "900 K": [-632, -434, -239, -72]}, "seebeck_coefficient_by_axis_microvolt_per_K": {"a": {"300 K": [-544, -348, -165, -61], "600 K": [-649, -452, -260, -114], "900 K": [-718, -520, -325, -156]}, "c": {"300 K": [-542, -344, -158, -43], "600 K": [-631, -433, -240, -102], "900 K": [-704, -506, -313, -158]}}, "conductivity_over_relaxation_time_1e18_per_ohm_m_s": {"300 K": [0.045, 0.45, 4.3, 32], "600 K": [0.039, 0.38, 3.7, 29], "900 K": [0.033, 0.32, 3.2, 27]}, "conductivity_over_relaxation_time_by_axis_1e18_per_ohm_m_s": {"a": {"300 K": [0.051, 0.51, 4.9, 39], "600 K": [0.045, 0.45, 4.4, 36], "900 K": [0.038, 0.38, 3.8, 32]}, "c": {"300 K": [0.032, 0.32, 3.1, 18], "600 K": [0.026, 0.26, 2.5, 17], "900 K": [0.021, 0.2, 2.0, 16]}}, "undoped_seebeck_coefficient_microvolt_per_K": {"900 K": -535}, "undoped_seebeck_coefficient_with_scattering_by_density_of_states_microvolt_per_K": {"900 K": -918}, "undoped_seebeck_coefficient_by_axis_microvolt_per_K": {"a": {"900 K": -604}, "c": {"900 K": -316}}, "undoped_conductivity_over_relaxation_time_1e18_per_ohm_m_s": {"900 K": 0.00082}, "undoped_conductivity_over_relaxation_time_by_axis_1e18_per_ohm_m_s": {"a": {"900 K": 0.00094}, "c": {"900 K": 0.00059}}, "undoped_carriers_of_each_sign_per_cm3": {"900 K": 2e+16}, "fermi_level_above_the_conduction_band_bottom_eV": {"300 K": [-0.1, -0.04, 0.04, 0.2], "600 K": [-0.26, -0.14, -0.01, 0.17], "900 K": [-0.45, -0.27, -0.08, 0.14]}, "conductivity_mass_in_electron_masses": {"300 K": [0.63, 0.63, 0.65, 0.89], "600 K": [0.73, 0.73, 0.76, 0.96], "900 K": [0.87, 0.87, 0.89, 1.0]}, "seebeck_mass_in_electron_masses": {"300 K": [1.5, 1.5, 1.5, 2.0], "600 K": [1.6, 1.6, 1.7, 2.0], "900 K": [1.9, 1.9, 1.9, 2.2]}, "highest_power_factor_over_relaxation_time_1e10_W_per_m_K2_s": {"300 K": 12, "600 K": 36, "900 K": 66}, "doping_at_that_power_factor_per_cm3": {"300 K": 1e+20, "600 K": 1e+21, "900 K": 1e+21}, "seebeck_coefficient_at_that_power_factor_microvolt_per_K": {"300 K": -142, "600 K": -111, "900 K": -156}, "gap_of_these_bands_eV": 1.7}, "ground_state": {"method": "r²SCAN", "program": "dft", "energy_above_hull_meV_per_atom": 49, "magnetic_order": "none"}, "notes_on_the_results": {"notes": ["The bands have a gap of 1.70 eV, against a gap of 1.81 eV without spin–orbit coupling.", "Within 0.3 eV of their bottom, the conduction bands have minima at a point near k = (0.32, 0.31, 0.01) (6 valleys, in one spin–orbit branch) and at a point near k = (0.31, 0.31, 0) (6 valleys, in one spin–orbit branch, 0.17 eV higher). Here k is in the reciprocal axes of the conventional cell. Valleys with a barrier of under 15 meV between them count as one. Where the coupling parts the spins, a valley that is named for a point may lie beside it.", "The undoped values hang on the gap, and the coefficient above all on the assumption that electrons and holes have the same relaxation time. At 900 K they hold only for a perfect crystal, since a real one's defects can outnumber so few carriers. At 900 K the coefficient can be tens of μV/K off, since the sums count no state over 18 kT from the Fermi level. At 300 and 600 K the gap is too wide for the sums to give them.", "The highest power factor is sought among the dopings of 10¹⁷ to 10²¹ per cm³ that give the coefficient the carriers' own sign, and leave the Fermi level within 0.5 eV of the gap. At 600 and 900 K it is still rising at one of those limits."]}, "run_times": {"this_property": ["r²SCAN+SOC single point with band energies, 3 runs (10 atoms, 108 k-points): from 10 s (bands at 44 k-points) to 27 s (bands at 218 k-points) on 16 vCPUs (AMD EPYC), summing to 53 s.", "BoltzTraP2, band interpolation and Boltzmann transport (10 atoms, 18 bands, 334 irreducible k-points): 16 s on 4 vCPUs (AMD EPYC).", "BoltzTraP2, band interpolation and search for valleys (10 atoms, 18 bands, 334 irreducible k-points): 5 s on 4 vCPUs (AMD EPYC).", "Together these used 16 vCPU-minutes."]}}